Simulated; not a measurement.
{"series": "Crystals in Pnma with 4 Al, 4 Au and 4 X in the primitive cell: Hall coefficients", "what_changes": "the element X, and at times its site or the structure's type", "about": "These values are gathered from the members' own records, and the series may have further members that aren't given here. A pair of members is compared in the methods that have both. The methods disagree on it if two put it in opposite orders, each by more than any stated margin, and it's otherwise too close to tell if one is within that margin. Signs are counted likewise. A percentage is null where the mean size is within the margin. Agreement between methods doesn't show that they're right.", "quantities": [{"quantity": "the mean weak-field Hall coefficient at 295 K, for equal mean free paths, in 1e-10 m³/C", "methods_and_checks": ["Plane-wave PAW DFT, on perfect crystals at zero pressure, some of which may really be disordered, or stable only at another pressure or temperature. The main method is r²SCAN. Every method takes the main one's 0 K lattice. The transport is semiclassical, and the scattering isn't calculated: all states are assumed to have equal paths. The mean is a third of the Hall tensor's trace, and is negative for electrons. Our Hall coefficients missed their lab check, which was fixed beforehand for equal paths. In 15 nonmagnetic compounds at room temperature, two of them silicides and none an aluminide, the main method's differed from the measured ones by a median 59%, with one sign wrong, and 5 of 14 elements' signs were wrong too. For equal times the compounds' differed by 57%, with no sign wrong. With the phonons' own scattering they differed by 39%, with no sign wrong, in the 14 that gave a value. Most of the measurements are of films or were read off figures, and three doubtful ones were left out. Other studies of three of our worst misses, which we looked for only afterwards, differ from those used by up to tenfold and lie nearer to ours, so these figures may overstate our errors up to twofold."], "members": [{"member": "CaAuAl (Pnma)", "note": "In HSE06 the program warned of a possible lower state, with a gap or unpaired spins, though true metals can get that warning too. None was searched for. In r²SCAN its bands' parts of the mean Hall coefficient for equal paths nearly cancel, so unequal scattering could change even its sign.", "r²SCAN": 0.027, "PBEsol": -0.494, "LAK": 0.107, "HSE06": -0.095, "r²SCAN with spin–orbit coupling": -0.54}, {"member": "YAuAl (Pnma)", "note": "In HSE06 the program warned of a possible lower state, with a gap or unpaired spins, though true metals can get that warning too. None was searched for. For a field along at least one axis, the Hall coefficient's sign depends on the scattering. In r²SCAN its ρλ differs 2.5-fold between directions, so a polycrystal's Hall coefficient can lie far from this mean.", "r²SCAN": 1.38, "PBEsol": 1.65, "LAK": 1.42, "HSE06": 1.6, "r²SCAN with spin–orbit coupling": 1.68}, {"member": "LaAuAl (Pnma)", "note": "In HSE06 the program warned of a possible lower state, with a gap or unpaired spins, though true metals can get that warning too. None was searched for. In r²SCAN its bands' parts of the mean Hall coefficient for equal paths nearly cancel, so unequal scattering could change even its sign.", "r²SCAN": 0.996, "PBEsol": 0.375, "LAK": 1.02, "HSE06": 1.11, "r²SCAN with spin–orbit coupling": 1.7}], "agreement": {"margin": 0.05, "all methods": {"on_each_member's_sign": {"agree": 2, "disagree": 1}, "on_each_pair's_order": {"agree": 2, "disagree": 0, "too_close_to_tell": 1}}, "PBEsol against r²SCAN": {"on_each_member's_sign": {"agree": 2, "disagree": 0, "too_close_to_tell": 1}, "on_each_pair's_order": {"agree": 3, "disagree": 0}, "mean_difference": -0.291, "mean_absolute_difference_as_percent_of_the_mean_size": 58.8, "mean_absolute_difference_in_changes_between_members_as_percent_of_their_mean_size": 65.9}, "LAK against r²SCAN": {"on_each_member's_sign": {"agree": 2, "disagree": 0, "too_close_to_tell": 1}, "on_each_pair's_order": {"agree": 3, "disagree": 0}, "mean_difference": 0.048, "mean_absolute_difference_as_percent_of_the_mean_size": 6.0, "mean_absolute_difference_in_changes_between_members_as_percent_of_their_mean_size": 4.1}, "HSE06 against r²SCAN": {"on_each_member's_sign": {"agree": 2, "disagree": 0, "too_close_to_tell": 1}, "on_each_pair's_order": {"agree": 3, "disagree": 0}, "mean_difference": 0.0707, "mean_absolute_difference_as_percent_of_the_mean_size": 19.0, "mean_absolute_difference_in_changes_between_members_as_percent_of_their_mean_size": 25.3}, "r²SCAN with spin–orbit coupling against r²SCAN": {"on_each_member's_sign": {"agree": 2, "disagree": 0, "too_close_to_tell": 1}, "on_each_pair's_order": {"agree": 2, "disagree": 0, "too_close_to_tell": 1}, "mean_difference": 0.146, "mean_absolute_difference_as_percent_of_the_mean_size": 65.4, "mean_absolute_difference_in_changes_between_members_as_percent_of_their_mean_size": 93.9}}}, {"quantity": "the mean weak-field Hall coefficient at 295 K, for equal relaxation times, in 1e-10 m³/C", "methods_and_checks": ["Plane-wave PAW DFT, on perfect crystals at zero pressure, some of which may really be disordered, or stable only at another pressure or temperature. The main method is r²SCAN. Every method takes the main one's 0 K lattice. The transport is semiclassical, and the scattering isn't calculated: all states are assumed to have equal times. The mean is a third of the Hall tensor's trace, and is negative for electrons. Our Hall coefficients missed their lab check, which was fixed beforehand for equal paths. In 15 nonmagnetic compounds at room temperature, two of them silicides and none an aluminide, the main method's differed from the measured ones by a median 59%, with one sign wrong, and 5 of 14 elements' signs were wrong too. For equal times the compounds' differed by 57%, with no sign wrong. With the phonons' own scattering they differed by 39%, with no sign wrong, in the 14 that gave a value. Most of the measurements are of films or were read off figures, and three doubtful ones were left out. Other studies of three of our worst misses, which we looked for only afterwards, differ from those used by up to tenfold and lie nearer to ours, so these figures may overstate our errors up to twofold."], "members": [{"member": "CaAuAl (Pnma)", "note": "In HSE06 the program warned of a possible lower state, with a gap or unpaired spins, though true metals can get that warning too. None was searched for. In r²SCAN its bands' parts of the mean Hall coefficient for equal paths nearly cancel, so unequal scattering could change even its sign.", "r²SCAN": 1.49, "PBEsol": 1.19, "LAK": 1.45, "HSE06": 0.943, "r²SCAN with spin–orbit coupling": 0.293}, {"member": "YAuAl (Pnma)", "note": "In HSE06 the program warned of a possible lower state, with a gap or unpaired spins, though true metals can get that warning too. None was searched for. For a field along at least one axis, the Hall coefficient's sign depends on the scattering. In r²SCAN its ρλ differs 2.5-fold between directions, so a polycrystal's Hall coefficient can lie far from this mean.", "r²SCAN": 3.81, "PBEsol": 4.22, "LAK": 3.8, "HSE06": 3.42, "r²SCAN with spin–orbit coupling": 4.02}, {"member": "LaAuAl (Pnma)", "note": "In HSE06 the program warned of a possible lower state, with a gap or unpaired spins, though true metals can get that warning too. None was searched for. In r²SCAN its bands' parts of the mean Hall coefficient for equal paths nearly cancel, so unequal scattering could change even its sign.", "r²SCAN": 0.849, "PBEsol": 0.716, "LAK": 0.771, "HSE06": 1.01, "r²SCAN with spin–orbit coupling": 2.11}], "agreement": {"margin": 0.05, "all methods": {"on_each_member's_sign": {"agree": 3, "disagree": 0}, "on_each_pair's_order": {"agree": 2, "disagree": 1}}, "PBEsol against r²SCAN": {"on_each_member's_sign": {"agree": 3, "disagree": 0}, "on_each_pair's_order": {"agree": 3, "disagree": 0}, "mean_difference": -0.00767, "mean_absolute_difference_as_percent_of_the_mean_size": 13.7, "mean_absolute_difference_in_changes_between_members_as_percent_of_their_mean_size": 24.0}, "LAK against r²SCAN": {"on_each_member's_sign": {"agree": 3, "disagree": 0}, "on_each_pair's_order": {"agree": 3, "disagree": 0}, "mean_difference": -0.0427, "mean_absolute_difference_as_percent_of_the_mean_size": 2.1, "mean_absolute_difference_in_changes_between_members_as_percent_of_their_mean_size": 2.3}, "HSE06 against r²SCAN": {"on_each_member's_sign": {"agree": 3, "disagree": 0}, "on_each_pair's_order": {"agree": 2, "disagree": 1}, "mean_difference": -0.259, "mean_absolute_difference_as_percent_of_the_mean_size": 17.9, "mean_absolute_difference_in_changes_between_members_as_percent_of_their_mean_size": 23.9}, "r²SCAN with spin–orbit coupling against r²SCAN": {"on_each_member's_sign": {"agree": 3, "disagree": 0}, "on_each_pair's_order": {"agree": 2, "disagree": 1}, "mean_difference": 0.0913, "mean_absolute_difference_as_percent_of_the_mean_size": 43.4, "mean_absolute_difference_in_changes_between_members_as_percent_of_their_mean_size": 83.0}}}, {"quantity": "the transverse magnetoresistance at 295 K, in 10 T and for a path of 10 nm, in %", "methods_and_checks": ["Plane-wave PAW DFT, on perfect crystals at zero pressure, some of which may really be disordered, or stable only at another pressure or temperature. The main method is r²SCAN. Every method takes the main one's 0 K lattice. The transport is semiclassical, and the scattering isn't calculated: all states are assumed to have equal paths. It's a mean over three axes at right angles, and has no lab check."], "members": [{"member": "CaAuAl (Pnma)", "note": "In HSE06 the program warned of a possible lower state, with a gap or unpaired spins, though true metals can get that warning too. None was searched for.", "r²SCAN": 1.9, "PBEsol": 2.0, "LAK": 1.9, "HSE06": 1.8, "r²SCAN with spin–orbit coupling": 2.2}, {"member": "YAuAl (Pnma)", "note": "In HSE06 the program warned of a possible lower state, with a gap or unpaired spins, though true metals can get that warning too. None was searched for.", "r²SCAN": 2.3, "PBEsol": 2.4, "LAK": 2.3, "HSE06": 2.2, "r²SCAN with spin–orbit coupling": 2.8}, {"member": "LaAuAl (Pnma)", "note": "In HSE06 the program warned of a possible lower state, with a gap or unpaired spins, though true metals can get that warning too. None was searched for.", "r²SCAN": 3.1, "PBEsol": 3.1, "LAK": 3.1, "HSE06": 2.9, "r²SCAN with spin–orbit coupling": 3.8}], "agreement": {"margin": 0.01, "all methods": {"on_each_member's_sign": {"agree": 3, "disagree": 0}, "on_each_pair's_order": {"agree": 3, "disagree": 0}}, "PBEsol against r²SCAN": {"on_each_member's_sign": {"agree": 3, "disagree": 0}, "on_each_pair's_order": {"agree": 3, "disagree": 0}, "mean_difference": 0.0667, "mean_absolute_difference_as_percent_of_the_mean_size": 2.7, "mean_absolute_difference_in_changes_between_members_as_percent_of_their_mean_size": 8.3}, "LAK against r²SCAN": {"on_each_member's_sign": {"agree": 3, "disagree": 0}, "on_each_pair's_order": {"agree": 3, "disagree": 0}, "mean_difference": 0.0, "mean_absolute_difference_as_percent_of_the_mean_size": 0.0, "mean_absolute_difference_in_changes_between_members_as_percent_of_their_mean_size": 0.0}, "HSE06 against r²SCAN": {"on_each_member's_sign": {"agree": 3, "disagree": 0}, "on_each_pair's_order": {"agree": 3, "disagree": 0}, "mean_difference": -0.133, "mean_absolute_difference_as_percent_of_the_mean_size": 5.5, "mean_absolute_difference_in_changes_between_members_as_percent_of_their_mean_size": 8.3}, "r²SCAN with spin–orbit coupling against r²SCAN": {"on_each_member's_sign": {"agree": 3, "disagree": 0}, "on_each_pair's_order": {"agree": 3, "disagree": 0}, "mean_difference": 0.5, "mean_absolute_difference_as_percent_of_the_mean_size": 20.5, "mean_absolute_difference_in_changes_between_members_as_percent_of_their_mean_size": 33.3}}}]}